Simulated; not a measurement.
{"formula": "CsCaF3", "space_group": "Pm-3m", "property": "refractive index and optical absorption", "method": {"name": "r²SCAN by independent particles, moved to HSE06's gap, without excitons, local fields, phonons or spin–orbit coupling", "program": "dft", "known_error": "In our tests on 54 crystals with direct gaps over 1.2 eV, it missed the refractive index measured below the gap by 3% on average, while Abbe numbers were about a quarter too high, and absorption near the edge was often only half the measured."}, "notes": ["The onsets rest on HSE06's gap, which is too narrow in such halides, and leave out excitons, which lower a real edge and so take back part of that error. In our tests on five, that gap lay from 1.5 eV under the measured edge of absorption to 0.3 above it.", "The remaining notes are on the crystal's structure and ground state.", "The gap of a halide in r²SCAN is typically 25 to 35% too narrow, by our tests."], "values": {"refractive_index_at_long_wavelengths": 1.51, "electronic_permittivity": 2.27, "refractive_index_at_589_nm": 1.51, "abbe_number": 89, "onset_of_direct_absorption_at_1_per_μm_eV": 9.25, "onset_above_band_gap_eV": 0.01, "onset_of_direct_absorption_at_10_per_μm_eV": 10.05, "direct_absorption_at_589_nm_per_μm": 0, "efficiency_of_an_ideal_solar_cell_0.5_μm_thick_by_direct_absorption_percent": 0.0}, "structure": {"cell": {"a": 4.517}, "sites": [["Cs", "1a", 0, 0, 0], ["Ca", "1b", 0.5, 0.5, 0.5], ["F", "3c", 0, 0.5, 0.5]], "relaxed_in": "r²SCAN", "starting_structure": "a calculated one from the Materials Project"}, "ground_state": {"method": "r²SCAN", "program": "dft", "energy_above_hull_meV_per_atom": 0, "magnetic_order": "none"}, "notes_on_the_results": {"notes": ["Every transition is moved up by 1.17 eV, which makes the least direct gap 9.24 eV, as in HSE06. That is also its band gap.", "The transition across r²SCAN's least direct gap, at Γ, is allowed: its Kane energy 2|p|²/m is 7.81 eV, as a mean over polarisations. That is summed over the 3 transitions within about 0.03 eV of the lowest.", "Up to 16 eV, the mean ε₂, smoothed, has peaks of 5.0 at 11.2 eV and 4.7 at 15.4 eV."]}, "run_times": {"this_property": ["HSE06 single point with band energies (5 atoms, 54 k-points, bands at 3 k-points): 5 s on 16 vCPUs (AMD EPYC).", "r²SCAN single point with independent-particle optics, 2 runs (5 atoms, 256 k-points): 4 s (1 k-point for the optics, 21 empty bands) and 20 s (29 empty bands) on 4 vCPUs (AMD EPYC).", "Together these used 2.9 vCPU-minutes."]}}